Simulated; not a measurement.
{"formula": "Ca3Ga2Ge3O12", "space_group": "Ia-3d", "property": "lattice thermal conductivity", "of": {"temperature_K": 600}, "method": {"name": "the phonons' Boltzmann equation with three-phonon, four-phonon and isotope scattering, and wave-like tunnelling between branches, on forces from r²SCAN", "program": "The DFT code, phono3py 4.13 and FourPhonon 1.3, with our own scripts for the force constants and the isotopes' scattering", "known_error": "In our test of r²SCAN near 300 K on 44 crystals that are bonded in three dimensions, it lay typically 13% above single crystals' measured values and 50% above polycrystals', and one in ten was off by a factor of 2. Our tests used an earlier version of our scripts."}, "notes": ["The conductivity is a mean over directions, for the perfect lattice as it is at 0 K, whether or not that survives to this temperature.", "The force constants were fitted to the forces in 18 randomly displaced supercells, with Born charges found by perturbation theory with r²SCAN.", "The strongest bonds set the cubic forces' share, which says little of a loosely held atom.", "The carriers' medians are weighted by the heat that each mode carries, and that of the free path needn't be the product of the other two. These medians follow whichever modes still carry the heat, so more scattering can raise them.", "Branches are counted from the lowest at each wavevector.", "The phonons' mesh has 125 wavevectors, and a listed mode's share of the heat is that of all its equivalent wavevectors together. The modes nearest Γ also stand for the longer waves that the mesh misses, so their shares, and those of the lowest frequencies, depend on the mesh.", "Tunnelling between branches is in the conductivity, and is left out of the shares of the heat and of the medians.", "Wavevectors q are in the reciprocal axes of the conventional cell.", "The remaining notes are on the crystal's structure and ground state.", "The gap in r²SCAN is typically 20 to 30% too narrow, by our tests."], "structure": {"cell": {"a": 12.254}, "sites": [["Ca", "24c", 0.125, 0, 0.25], ["Ga", "16a", 0, 0, 0], ["Ge", "24d", 0.375, 0, 0.25], ["O", "96h", 0.0335, 0.0503, 0.6507]], "relaxed_in": "r²SCAN", "starting_structure": "a measured one from the Crystallography Open Database"}, "values": {"conductivity_W_per_m_K": 4.1, "isotopically_pure_conductivity_W_per_m_K": 4.1, "conductivity_in_100_nm_grains_W_per_m_K": 3.2, "frequency_below_which_heat_is_carried_in_100_nm_grains_cm-1": {"50%": 75, "90%": 205}, "percent_of_heat_by_the_lowest_three_branches_in_100_nm_grains": 64, "lattice_thermal_diffusivity_mm2_per_s": 1.2, "isochoric_heat_capacity_MJ_per_m3_K": 3.3, "heat_carriers": {"median_free_path_nm": 30, "median_speed_km_per_s": 3.9, "median_lifetime_ps": 7.7, "percent_of_heat_capacity_that_carries_half_the_heat": 0.3}, "frequency_below_which_heat_is_carried_cm-1": {"50%": 55, "90%": 160}, "percent_of_heat_by_frequency_cm-1": {"0 to 50": 27, "50 to 75": 35, "75 to 100": 15, "100 to 125": 8, "125 to 150": 4, "150 to 175": 2, "175 to 200": 2, "200 to 225": 2, "225 to 250": 1, "over 250": 4}, "percent_of_heat_by_branch": {"1": 30, "2": 19, "3": 27, "4": 2, "5": 3, "6": 1, "7 to 240": 18}, "modes_that_carry_the_most_heat": [{"branch": 3, "at": "q = (1/5, 1/5, 0)", "equivalent_wavevectors": 12, "frequency_cm-1": 55, "speed_km_per_s": 7.1, "lifetime_ps": 12, "percent_of_heat": 15.4}, {"branch": 1, "at": "q = (1/5, 1/5, 0)", "equivalent_wavevectors": 12, "frequency_cm-1": 31, "speed_km_per_s": 4.0, "lifetime_ps": 34, "percent_of_heat": 14.4}, {"branch": 2, "at": "q = (1/5, 1/5, 0)", "equivalent_wavevectors": 12, "frequency_cm-1": 32, "speed_km_per_s": 4.1, "lifetime_ps": 16, "percent_of_heat": 7.0}, {"branch": 3, "at": "q = (2/5, 1/5, 1/5)", "equivalent_wavevectors": 24, "frequency_cm-1": 94, "speed_km_per_s": 6.5, "lifetime_ps": 4.1, "percent_of_heat": 6.9}, {"branch": 1, "at": "q = (2/5, 1/5, 1/5)", "equivalent_wavevectors": 24, "frequency_cm-1": 54, "speed_km_per_s": 3.8, "lifetime_ps": 9.1, "percent_of_heat": 5.3}, {"branch": 2, "at": "q = (2/5, 1/5, 1/5)", "equivalent_wavevectors": 24, "frequency_cm-1": 54, "speed_km_per_s": 3.9, "lifetime_ps": 6.7, "percent_of_heat": 4.0}, {"branch": 1, "at": "q = (3/5, 1/5, 0)", "equivalent_wavevectors": 24, "frequency_cm-1": 67, "speed_km_per_s": 3.5, "lifetime_ps": 7.6, "percent_of_heat": 3.4}, {"branch": 1, "at": "q = (2/5, 0, 0)", "equivalent_wavevectors": 6, "frequency_cm-1": 44, "speed_km_per_s": 3.8, "lifetime_ps": 18, "percent_of_heat": 2.9}], "heat_capacity_weighted_anharmonic_linewidth_percent_of_frequency": 3.1, "cubic_forces_at_classical_thermal_displacements_percent_of_harmonic": 21, "four_phonon_percent_of_heat_carrying_phonons_scattering": 6, "tunnelling_percent_of_conductivity": 29}, "ground_state": {"method": "r²SCAN", "program": "dft", "energy_above_hull_meV_per_atom": 0, "magnetic_order": "none"}, "notes_on_the_results": {"notes": ["The isotopes' scattering is by Tamura's formula, with each atom's density of modes from our own sum over 4,166 wavevectors, in place of phono3py's widths.", "The conductivity may not be converged, since the mesh of phonons has only 125 wavevectors.", "The conductivity would be 4% higher without four-phonon scattering, and unchanged in the relaxation-time approximation.", "Our own correction for the longest sound waves, which phono3py's mesh samples poorly, gives 14% of the conductivity.", "The grains' walls are taken to scatter every phonon. The conductivity in grains includes 1.2 W/(m K) of tunnelling, which was calculated again with the walls' scattering added to the modes' widths.", "Tunnelling isn't calculated again for the mean values without four-phonon scattering and with one isotope of each element, but is held at 1.2 W/(m K).", "By the fitted force constants, the lowest optical mode at Γ is 116 cm⁻¹, with 40% of its kinetic energy on Ge, 36% on Ga and 18% on O; and the lowest mode of the waves that double the cell, at N, is 74 cm⁻¹, moving the atoms mostly across the wavevector, with 34% of its kinetic energy on Ge, 26% on O, 24% on Ga and 16% on Ca. A mode can be low because its atoms are heavy, so these shares needn't show which atom is held most loosely.", "A separate calculation of its harmonic spectrum, by frozen waves, found no imaginary mode at its own wavevectors."]}, "run_times": {"this_property": ["Drawing of randomly displaced supercells: 4 s on 4 vCPUs (AMD EPYC).", "r²SCAN single point, 22 runs: from 30 s (320 atoms, 1 k-point) to 2.1 min (400 atoms, 2 k-points) on 16 vCPUs, summing to 24 min.", "r²SCAN DFPT permittivity and Born charges with their ground state (80 atoms, 3×3×3 k-mesh, further k-points of its own for the field's response): 2.2 min on 16 vCPUs (AMD EPYC).", "phono3py and FourPhonon, phonon Boltzmann transport with three-phonon scattering and randomly sampled four-phonon processes, after a fit of force constants to given forces (80 atoms, 125 three-phonon q-points): 13 min on 60 vCPUs (AMD EPYC).", "Together these used 20 vCPU-hours."]}}